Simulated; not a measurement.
{"formula": "AcScO2S", "space_group": "P4mm", "property": "effective masses", "method": {"name": "r²SCAN without spin–orbit coupling or phonons, as the bare bands' conductivity masses, averaged over each edge's carriers at 300 K", "program": "The DFT code and BoltzTraP2 26.3.1", "known_error": "In our tests against HSE06 with spin–orbit coupling, r²SCAN's mean masses were 8% off for the electrons of 12 semiconductors and 13% off for the holes of nine, which were mostly too light."}, "notes": ["A carrier's mass is the harmonic mean over directions.", "The distance to the next band is the least at one k-point, among the states within 0.1 eV of the edge.", "Spin–orbit coupling on its heavy atoms can change the masses markedly.", "The remaining notes are on the crystal's structure and ground state.", "The gap in r²SCAN is typically 20 to 30% too narrow, by our tests.", "With spin–orbit coupling a gap in r²SCAN is usually too narrow, so it needn't be nearer the real one than the gap without."], "values": {"electron_mass_mₑ": 0.84, "electron_masses_by_direction_mₑ": {"in the ab plane": 3.0, "along c": 0.34}, "electron_density_of_states_mass_mₑ": 1.8, "effective_density_of_conduction_states_at_300_K_per_cm3": 6.2e+19, "conduction_bottom_at": "M", "distance_to_the_next_conduction_band_eV": 0.62, "hole_mass_mₑ": 1.2, "hole_masses_by_direction_mₑ": {"in the ab plane": 0.94, "along c": 3.2}, "hole_density_of_states_mass_mₑ": 2.2, "effective_density_of_valence_states_at_300_K_per_cm3": 7.9e+19, "valence_top_at": "Z", "distance_to_the_next_valence_band_eV": 0.0}, "structure": {"cell": {"a": 4.044, "c": 5.897}, "sites": [["Sc", "1a", 0, 0, 0], ["Ac", "1b", 0.5, 0.5, 0.3553], ["O", "2c", 0.5, 0, 0.1024], ["S", "1a", 0, 0, 0.5759]], "relaxed_in": "r²SCAN", "starting_structure": "a calculated one from the Alexandria database"}, "ground_state": {"method": "r²SCAN", "program": "dft", "energy_above_hull_meV_per_atom": 57, "magnetic_order": "none"}, "notes_on_the_results": {"notes": ["Two bands meet at the valence top, to within 5 meV."]}, "run_times": {"this_property": ["r²SCAN single point with band energies, 6 runs (5 atoms, 96 k-points): from 8 s (bands at 60 k-points) to 32 s (bands at 320 k-points) on 4 vCPUs (Intel Xeon), summing to 2.4 min.", "BoltzTraP2, band interpolation and Boltzmann transport (5 atoms, 3 bands, 745 irreducible k-points): 28 s on 4 vCPUs (AMD EPYC).", "Together these used 12 vCPU-minutes."]}}